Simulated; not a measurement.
{"formula": "CuAlSeS", "space_group": "I2_12_12_1", "property": "phonon spectrum", "method": {"name": "harmonic phonons by finite displacements in r²SCAN", "program": "The DFT code for the forces and phonopy 4.13 for the interpolation, with our own scripts for the force constants and sums", "known_error": "In our tests of r²SCAN on insulators without moments, the highest optical frequency at Γ, without any longitudinal shift, was typically 1.3% from the measured one (91 crystals) and the entropy at 298 K 1.2% (62), with nine in ten within about 6 and 4%, but one soft polar mode was 30% too low."}, "notes": ["The force constants are from frozen waves at 5 distinct wavevectors, on a superlattice that is at least 10 Å across.", "The LO–TO splitting is from Born charges and ε∞ found by perturbation theory with r²SCAN.", "The optical frequencies at Γ are without the shift of the longitudinal modes.", "The sums over the modes are given whether or not the crystal survives to each temperature, and leave out anharmonicity and thermal expansion.", "An instability between the calculated wavevectors could be missed, as could a weak one to a uniform strain.", "The Debye temperature is that of a Debye spectrum with the same mean frequency, and can lie far from the usual one, which rests on the sound waves.", "The dispersion's lines are in the reciprocal axes of the conventional cell, and run from Γ up to the wave that doubles the primitive cell. A point with * is interpolated, which is least sure for the lowest branches, and can make a real mode imaginary. At ζ = 0 the longitudinal modes have their shift for that direction.", "Wavevectors q are in the reciprocal axes of the conventional cell.", "The remaining notes are on the crystal's structure and ground state.", "r²SCAN puts Cu's and Ag's filled d levels too high, so such a compound's gap is typically 0.6 to 1.1 eV too narrow, and can close."], "values": {"has_imaginary_modes": false, "highest_frequency_cm-1": 454, "optical_frequencies_at_gamma_cm-1": [66, 78, 99, 101, 117, 135, 175, 183, 187, 190, 206, 265, 274, 275, 283, 355, 371, 403, 404, 415, 418], "highest_longitudinal_frequency_at_gamma_cm-1": 454, "frequencies_at_zone_boundary_cm-1": {"q = (0, 0, 1)": [57, 70, 72, 81, 85, 88, 98, 131, 148, 156, 163, 181, 190, 210, 241, 261, 287, 295, 346, 394, 402, 414, 432, 444], "q = (1/2, 1/2, 0)": [59, 59, 69, 72, 76, 84, 114, 115, 150, 163, 180, 183, 188, 203, 257, 268, 275, 295, 364, 372, 410, 420, 420, 426], "q = (1/2, 0, 1/2)": [62, 67, 79, 82, 86, 104, 110, 135, 142, 155, 172, 186, 194, 207, 254, 258, 279, 282, 367, 374, 389, 409, 423, 447], "q = (0, 1/2, 1/2)": [64, 65, 74, 88, 93, 97, 116, 120, 150, 157, 177, 186, 190, 203, 252, 261, 278, 284, 353, 386, 396, 402, 435, 437]}, "dispersion_cm-1": {"(ζ, 0, 0)": {"ζ = 0": [0, 0, 0, 66, 78, 99, 101, 117, 135, 175, 186, 187, 189, 206, 265, 274, 275, 283, 367, 371, 403, 404, 418, 446], "ζ = 1/4*": [45, 48, 62, 80, 81, 98, 101, 115, 134, 167, 182, 188, 193, 207, 259, 268, 278, 280, 369, 372, 399, 401, 421, 446], "ζ = 1/2*": [64, 69, 73, 83, 93, 105, 106, 132, 133, 162, 170, 187, 193, 210, 252, 258, 280, 281, 367, 375, 392, 407, 423, 446], "ζ = 3/4*": [61, 74, 76, 84, 85, 91, 104, 133, 151, 158, 163, 185, 188, 211, 244, 259, 284, 289, 355, 385, 396, 416, 431, 440], "ζ = 1": [57, 70, 72, 81, 85, 88, 98, 131, 148, 156, 163, 181, 190, 210, 241, 261, 287, 295, 346, 394, 402, 414, 432, 444]}, "(0, ζ, 0)": {"ζ = 0": [0, 0, 0, 66, 78, 99, 101, 117, 137, 175, 183, 187, 189, 206, 268, 274, 275, 283, 355, 377, 403, 404, 415, 454], "ζ = 1/4*": [43, 50, 70, 71, 79, 98, 101, 117, 136, 173, 178, 186, 190, 203, 266, 268, 278, 280, 355, 384, 393, 401, 425, 450], "ζ = 1/2*": [64, 67, 76, 78, 98, 107, 107, 120, 141, 168, 176, 180, 197, 200, 255, 258, 274, 288, 353, 385, 396, 405, 430, 441], "ζ = 3/4*": [63, 69, 73, 82, 91, 96, 107, 125, 153, 162, 165, 180, 189, 210, 244, 259, 279, 293, 348, 391, 399, 424, 424, 437], "ζ = 1": [57, 70, 72, 81, 85, 88, 98, 131, 148, 156, 163, 181, 190, 210, 241, 261, 287, 295, 346, 394, 402, 414, 432, 444]}, "(0, 0, ζ)": {"ζ = 0": [0, 0, 0, 66, 78, 99, 101, 117, 135, 175, 183, 189, 190, 206, 265, 274, 283, 285, 355, 371, 404, 415, 418, 444], "ζ = 1/4*": [23, 24, 39, 67, 78, 97, 102, 115, 135, 171, 183, 188, 190, 207, 265, 267, 284, 288, 352, 375, 404, 415, 420, 444], "ζ = 1/2*": [43, 44, 70, 70, 77, 93, 108, 110, 134, 164, 182, 184, 190, 209, 255, 263, 285, 292, 349, 384, 403, 415, 425, 444], "ζ = 3/4*": [54, 61, 75, 78, 80, 90, 103, 129, 132, 158, 175, 181, 190, 210, 245, 261, 287, 294, 347, 391, 402, 414, 430, 444], "ζ = 1": [57, 70, 72, 81, 85, 88, 98, 131, 148, 156, 163, 181, 190, 210, 241, 261, 287, 295, 346, 394, 402, 414, 432, 444]}}, "density_of_states": {"bin_width_cm-1": 25, "percent_of_modes": [0, 1, 11, 12, 8, 4, 6, 12, 4, 1, 8, 8, 0, 0, 5, 6, 8, 6, 0]}, "mean_frequency_cm-1": 218, "mean_frequency_by_element_cm-1": {"Cu": 114, "Al": 318, "Se": 165, "S": 276}, "debye_temperature_of_the_mean_frequency_K": 419, "widest_gap_cm-1": 51, "branch_groups": [{"branches": 14, "range_cm-1": [0, 211], "kinetic_energy_percent": {"Cu": 41, "Se": 36, "Al": 12, "S": 11}}, {"branches": 4, "range_cm-1": [241, 295], "kinetic_energy_percent": {"S": 70, "Se": 13, "Al": 11}}, {"branches": 6, "range_cm-1": [346, 454], "kinetic_energy_percent": {"Al": 66, "S": 27}}], "zero_point_energy_meV_per_atom": 40.6, "vibrational_free_energy_meV_per_atom": {"50 K": 40, "100 K": 37, "200 K": 20, "298 K": -6, "600 K": -128, "1000 K": -348}, "vibrational_entropy_J_per_K_mol_atoms": {"50 K": 3.3, "100 K": 10.0, "200 K": 21.5, "298 K": 29.9, "600 K": 46.3, "1000 K": 58.8}, "isochoric_heat_capacity_J_per_K_mol_atoms": {"50 K": 6.4, "100 K": 13.1, "200 K": 19.8, "298 K": 22.3, "600 K": 24.2, "1000 K": 24.7}, "isochoric_specific_heat_at_298_K_J_per_g_K": 0.442, "mean_on_site_force_constant_N_per_m": {"Cu": 61, "Al": 184, "Se": 160, "S": 165}, "rms_displacement_along_one_axis_at_298_K_Å": {"Cu": 0.126, "Al": 0.092, "Se": 0.092, "S": 0.091}, "rms_displacement_along_one_axis_at_0_K_Å": {"Cu": 0.054, "Al": 0.051, "Se": 0.041, "S": 0.05}, "rms_displacement_by_axis_at_298_K_Å": {"Cu": {"a": 0.123, "b": 0.128, "c": 0.125}, "Al": {"a": 0.095, "b": 0.092, "c": 0.091}, "Se": {"a": 0.094, "b": 0.089, "c": 0.092}, "S": {"a": 0.09, "b": 0.091, "c": 0.093}}}, "structure": {"cell": {"a": 5.447, "b": 5.436, "c": 10.765}, "sites": [["Cu", "4c", 0, 0.25, 0.1395], ["Al", "4c", 0, 0.25, 0.6297], ["Se", "4b", 0.25, 0.4978, 0], ["S", "4a", 0.2614, 0, 0.25]], "relaxed_in": "r²SCAN", "starting_structure": "a calculated one from the Materials Project"}, "ground_state": {"method": "r²SCAN", "program": "dft", "energy_above_hull_meV_per_atom": 9, "magnetic_order": "none"}, "notes_on_the_results": {"notes": ["The zone's boundary is listed only where a wave doubles the cell. The softest mode there has 62% of its kinetic energy on Cu and 36% on Se. Cu moves furthest."]}, "run_times": {"this_property": ["r²SCAN single point, 15 runs (8 atoms, 128 k-points): 14 to 33 s each on 4 vCPUs (AMD EPYC), summing to 6.1 min.", "r²SCAN single point, 44 runs (16 atoms, 64 k-points): 11 to 28 s each on 16 vCPUs, summing to 12 min.", "r²SCAN DFPT permittivity and Born charges with their ground state (8 atoms, 96 k-points, further k-points of its own for the field's response): 18 s on 16 vCPUs (AMD EPYC).", "phonopy, phonon spectrum and thermal properties from given force constants (8 atoms): 3 s on 4 vCPUs (AMD EPYC).", "phonopy, phonon density of states from given force constants (8 atoms): 2 s on 4 vCPUs (AMD EPYC).", "phonopy, phonon dispersion from given force constants (8 atoms): 1 s on 4 vCPUs (AMD EPYC).", "Together these used 3.7 vCPU-hours."]}}